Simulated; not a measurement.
{"formula": "MgP2O6", "space_group": "C2/c", "property": "point defect", "of": {"defect": "N on O's site", "site": ["O", "8f", 0.0759, 0.1072, 0.1517]}, "method": {"name": "HSE06 supercell at one k-point, with the atoms held where r²SCAN left them after a search in PBEsol, and corrected for its size", "program": "VASP 6.6.1, with our DFT code for the band gap and the permittivities, and pydefect 0.10.1 for the correction", "known_error": "Only two deep acceptors' levels were checked, which were 0.06 and 0.13 eV deeper than measured."}, "notes": ["Each charge's spin was chosen at a k-point that splits degenerate levels, and in PBEsol unless another came close there, so a higher one may be the true one. Only the nearest neighbours are listed, so longer bonds may be left out.", "The remaining notes are on the crystal's structure and ground state.", "The gap in r²SCAN is typically 20 to 30% too narrow, by our tests."], "caution": "Some of these results are doubtful; see the notes after them.", "values": {"host_band_gap_eV": 7.74, "stable_charges": null, "transition_levels": [{"charges": "+1/0", "above_valence_band_eV": null, "below_conduction_band_eV": null}, {"charges": "0/-1", "above_valence_band_eV": 2.38, "below_conduction_band_eV": 5.36}]}, "structure": {"cell": {"a": 11.749, "b": 8.261, "c": 9.982, "beta": 119.04}, "sites": [["Mg", "4c", 0.25, 0.25, 0], ["Mg", "4e", 0, 0.5526, 0.25], ["P", "8f", 0.0088, 0.2383, 0.4768], ["P", "8f", 0.1972, 0.0096, 0.6967], ["O", "8f", 0.0289, 0.3809, 0.4033], ["O", "8f", 0.0493, 0.2588, 0.9185], ["O", "8f", 0.0759, 0.1072, 0.1517], ["O", "8f", 0.1444, 0.146, 0.5665], ["O", "8f", 0.2016, 0.4191, 0.8246], ["O", "8f", 0.2333, 0.0795, 0.8474]], "relaxed_in": "r²SCAN", "starting_structure": "a calculated one from the Materials Project"}, "ground_state": {"method": "r²SCAN", "program": "our DFT code", "energy_above_hull_meV_per_atom": 0, "magnetic_order": "none"}, "notes_on_the_results": {"notes": ["Charges from +1 to −1 were calculated, in a supercell of 108 atoms whose images lie 10.0 Å apart. There, at one mean-value k-point, away from Γ, VASP relaxed eleven defect structures with PBEsol, and then, with r²SCAN, the best at each charge that the defect held. A relaxation stops, often at its first step in the second functional, once it is predicted to gain under 4 meV more in the first or 8 meV in the second, and that gain is counted. One that runs out of steps may have up to 50 meV left. The size correction (after Kumagai and Oba) uses a static permittivity of 4.6 to 6.0 by axis. Of three sites it is on the one that is lowest at a charge of −1, by 1.39 and 2.03 eV in PBEsol. Its other charges were started only there, and on another site its levels may differ. Of the six sites that O has, only three were calculated.", "VASP then ran HSE06 on three of the defect's structures and on the perfect cell, with the atoms held. Those are the states that were stable in r²SCAN or might become so, and the hybrid hasn't tested any other charge. The valence-band top is the perfect cell's highest level, moved by r²SCAN's step from its k-point to the true top, and the gap of 7.7 eV is HSE06's by our DFT code.", "The study in r²SCAN has these doubts. At a charge of +1, but for the move of the valence-band top to HSE06's, holes are bound hardly more deeply than in the perfect crystal, if at all, and may lie on the host. So that charge isn't counted. Whether a charge more positive than 0 is stable isn't known, since that turns on an energy that this method can't give. The hybrid ran only on its structures, so a level beside a charge of +1 isn't settled here either.", "As the Fermi level rises through the gap, the defect's charge seems to go from +1 to 0, then −1. (+1/0) isn't settled, and came out 0.43 eV above the valence-band top and 7.31 eV below the conduction-band bottom. (0/−1) lies 2.38 eV above the valence-band top and 5.36 eV below the conduction-band bottom.", "Counting from the valence-band top, the study from r²SCAN's energies, in the same gap, has (+1/0) at 0.67 eV; (0/−1) at 2.49 eV. Not all of that study's levels are settled.", "At a charge of −1, it has 2 P at 1.57 Å, where O had 2 P at 1.60 Å. At a charge of 0, with one unpaired electron and 69% of the atoms' spin on one N, it has 2 P at 1.64 Å, where O had 2 P at 1.60 Å. At a charge of +1, with two unpaired electrons and 63% of the atoms' spin on one N, it has 2 P at 1.69 Å, where O had 2 P at 1.60 Å.", "At a charge of +1, HSE06 leaves a force of 1.1 eV/Å, net of any in the perfect cell, on an atom, so that state might gain up to some tenths of an eV by relaxing.", "HSE06 often makes so wide a gap too narrow, by a few tenths of an eV or, in the widest, by over 2 eV, so levels may lie further from one edge or both than is given, and one just inside the true gap may be missed.", "Another form of this crystal is 2 meV per atom lower, so this one may be unstable to a distortion that this supercell can't hold."]}, "run_times": {"this_property": ["Our DFT code, r²SCAN single point (36 atoms, 30 k-points): 37 s on 4 vCPUs (AMD EPYC).", "Our DFT code, HSE06 single point with band energies (36 atoms, 16 k-points, bands at 1 k-point): 1.8 min on 16 vCPUs (AMD EPYC).", "Our DFT code, r²SCAN single point with band energies (36 atoms, 48 k-points, bands at 4 k-points): 10 s on 16 vCPUs (AMD EPYC).", "Our DFT code, r²SCAN DFPT Γ-point phonons, permittivity and Born charges with their ground state (36 atoms, 30 k-points, further k-points of its own for the field's response): 94 s on 16 vCPUs (AMD EPYC).", "pydefect, finite-size charge corrections, 13 runs: 2 to 4 s each on 4 vCPUs, summing to 35 s.", "Its runs, timed or not, include those on the perfect crystal, and the semilocal search for the defect's structures."]}}